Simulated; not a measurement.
{"formula": "YSc3Pd2", "space_group": "Pmc2_1", "property": "Bader charges", "method": {"name": "r²SCAN, with Bader's analysis of the density", "program": "our DFT code", "known_error": "In our tests on over 100 crystals, our DFT code's and VASP's mean charges of an element differed by 0.01 e in the median, and by about 0.3 e at most, in perchlorates, where our DFT code's match a calculation with all the electrons."}, "notes": ["Sites are numbered by element in the order of the structure's list, and are given only where an element's atoms differ by 0.05 e or more.", "A Bader charge is not an oxidation state: in a salt it's usually smaller, and in an alloy it also counts how the atoms share the space.", "Our own script averages the atoms' charges, and gives any maximum of the density on a bond between two like atoms of a non-metal or metalloid to those atoms.", "Electrons between the atoms, as in an electride, count as an atom's unless the density has a maximum there."], "structure": {"cell": {"a": 4.626, "b": 8.341, "c": 6.75}, "sites": [["Y", "2a", 0, 0.0741, 0], ["Sc", "2a", 0, 0.3363, 0.3706], ["Sc", "2b", 0.5, 0.183, 0.6576], ["Sc", "2b", 0.5, 0.4279, 0.0341], ["Pd", "2a", 0, 0.3505, 0.766], ["Pd", "2b", 0.5, 0.1588, 0.2647]], "relaxed_in": "r²SCAN", "starting_structure": "a calculated one from the Alexandria database"}, "values": {"mean_charges_e": {"Y": 1.45, "Sc": 1.39, "Pd": -2.81}, "charges_of_unlike_sites_e": {"Sc1": 1.39, "Sc2": 1.36, "Sc3": 1.42, "Pd1": -2.84, "Pd2": -2.78}, "mean_basin_volumes_Å3": {"Y": 17.7, "Sc": 13.3, "Pd": 36.4}}, "ground_state": {"method": "r²SCAN", "program": "our DFT code", "energy_above_hull_meV_per_atom": 17, "magnetic_order": "none"}, "run_times": {"this_property": ["Our DFT code, r²SCAN single point with Bader charges (12 atoms, 360 k-points): 18 s on 16 vCPUs (AMD EPYC)."]}}